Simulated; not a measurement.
{"formula": "Sr2Pd3O8", "space_group": "R-3m", "property": "spin–orbit splittings at the band edges", "method": {"name": "r²SCAN with spin–orbit coupling", "program": "dft", "known_error": "In our tests on 11 semiconductors with no atom heavier than tellurium, r²SCAN's split-off energies were typically 5% under the measured ones (in Carrier and Wei, arXiv:cond-mat/0403409), while its gaps are usually too narrow, and its spin splittings have had only one test against measurement (Sakano et al., arXiv:1205.3005)."}, "notes": ["The bands, and so the gap, were made self-consistent with spin–orbit coupling, with no atom moved.", "The crystal has an inversion, which with time reversal keeps every level twofold, so no band's spins are split.", "Coordinates of k are in the reciprocal axes of the conventional cell."], "caution": "The crystal's structure or ground state is in some doubt; see the notes after the results.", "values": {"r²SCAN_gap_without_the_coupling_eV": 0.81, "r²SCAN_gap_with_the_coupling_eV": 0.82, "valence_top_at": "Γ", "conduction_bottom_at": "near k = (0, 0.37, 0.06)", "valence_spin_splitting_meV": 0, "valence_spin_splitting_coefficient_α_eV_Å": 0, "conduction_spin_splitting_meV": 0, "conduction_spin_splitting_coefficient_α_eV_Å": 0}, "structure": {"cell": {"a": 6.221, "c": 16.266}, "sites": [["Sr", "6c", 0, 0, 0.3543], ["Pd", "9d", 0.5, 0, 0.5], ["O", "6c", 0, 0, 0.1065], ["O", "18h", 0.1481, 0.8519, 0.2323]], "relaxed_in": "r²SCAN", "starting_structure": "a calculated one, made by putting other elements into a structure from the Materials Project or the Crystallography Open Database and relaxing it with the learned potential PET-OMat"}, "ground_state": {"method": "r²SCAN", "program": "dft", "energy_above_hull_meV_per_atom": 20, "magnetic_order": "none"}, "notes_on_the_results": {"notes": ["Without the coupling, neither edge is a threefold level that lies clear of the other bands, so no split-off energy is given.", "The remaining notes are on the crystal's structure and ground state.", "The crystal lies 20 meV per atom above another structure of this formula, one from Alexandria in space group C2/m.", "In our tests on compounds of Rh, Ir, Pd, Pt or Au with oxygen or a halogen, so narrow a gap in r²SCAN was typically 45 to 65% narrower than HSE06's, which may itself be too wide."]}, "run_times": {"this_property": ["r²SCAN+SOC single point with band energies (13 atoms, 108 k-points, with a search for the band edges over many further k-points): 10 s on 16 vCPUs (AMD EPYC)."]}}